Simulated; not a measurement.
{"formula": "AlC4N2H4Br3", "space_group": "C2/c", "property": "band gap", "method": {"name": "HSE06, without phonons or spin–orbit coupling, but for the values that name the coupling", "program": "dft", "known_error": "In our tests on 150 semiconductors to which it gave 1 to 4 eV, HSE06 missed the measured gap by 0.3 eV on average, and was up to about 1 eV too narrow in ionic ones."}, "notes": ["HSE06's band edges were sought on its k-mesh, at points where the ground state's bands lie at or near their edges, and where its own levels pointed to a narrower gap. So a place that symmetry doesn't fix is usually taken from those bands, and is only rough.", "Coordinates of k are in the reciprocal axes of the conventional cell."], "structure": {"cell": {"a": 11.09, "b": 6.696, "c": 11.673, "beta": 103.91}, "sites": [["Al", "4e", 0, 0.2142, 0.25], ["C", "8f", 0.1691, 0.0998, 0.4857], ["C", "8f", 0.2361, 0.384, 0.4131], ["N", "8f", 0.1548, 0.2331, 0.3981], ["H", "8f", 0.1051, 0.0245, 0.9746], ["H", "8f", 0.2258, 0.4943, 0.3438], ["Br", "4e", 0, 0.8666, 0.25], ["Br", "8f", 0.1141, 0.3655, 0.1291]], "relaxed_in": "r²SCAN+rVV10", "starting_structure": "a measured one from the Crystallography Open Database"}, "values": {"band_gap_eV": 3.61, "gap_type": "indirect, but nearly direct", "valence_top_at": "near k = (0.02, 0.49, 0.02)", "conduction_bottom_at": "zone-boundary point k = (0.5, 0.5, −0.5)", "least_direct_gap_eV": 3.63, "least_direct_gap_at": "zone-boundary point k = (0.5, 0.5, −0.5)", "band_gap_with_spin_orbit_eV": 3.56}, "ground_state": {"method": "r²SCAN+rVV10", "program": "dft", "energy_above_hull_meV_per_atom": 199, "band_gap_eV": 2.72, "magnetic_order": "none"}, "notes_on_the_results": {"notes": ["The gap with spin–orbit coupling is HSE06's, less the 0.05 eV that the coupling takes from the gap in r²SCAN on this structure."]}, "run_times": {"this_property": ["HSE06 single point with band energies (28 atoms, 24 k-points, bands at 3 k-points): 26 s on 16 vCPUs (AMD EPYC).", "r²SCAN single point (28 atoms, 24 k-points): 9 s on 4 vCPUs (AMD EPYC).", "r²SCAN single point (28 atoms, 108 k-points): 11 s on 16 vCPUs (AMD EPYC).", "r²SCAN single point with band energies, 3 runs (28 atoms, 24 k-points): from 6 s (bands at 15 k-points) to 10 s (bands at 52 k-points) on 16 vCPUs (AMD EPYC), summing to 25 s.", "r²SCAN+SOC single point with band energies (28 atoms, 24 k-points, with a search for the band edges over many further k-points): 18 s on 16 vCPUs (AMD EPYC).", "Together these used 22 vCPU-minutes.", "Of these, the runs added for a study of the band edges with spin–orbit coupling (methods run: r²SCAN, r²SCAN+SOC) used 15 vCPU-minutes.", "A calculation may also rest on runs that weren't added for it."]}}